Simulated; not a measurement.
{"reaction": "BBr3(NH2Me) → BBr3 + MeNH2", "what": "Loss of NH2Me from tribromo(methylamine)boron as a neutral molecule, in the gas", "ligands": {"NH2Me": "methylamine"}, "about": "Each species is calculated as one uncharged molecule in vacuum, in its lowest form found, whatever its form in a real solid, liquid or vapour. Molecules are chosen to fill series, and some have never been made.", "series": ["Loss of NH2Me from MBr3(NH2Me) as a neutral molecule, in the gas", "Loss of L from BBr3L as a neutral molecule, in the gas", "Loss of NH2Me from B(NH2Me)Z3 as a neutral molecule, in the gas"], "method": {"program": "The DFT code, in Gaussian basis sets, with all electrons and scalar relativity (X2C).", "structures": "Shapes, conformers and spins were searched with the learned potential OrbMol-v2. The lowest few of each spin were then relaxed in PBE0-D3(BJ), which also gave the harmonic vibrations. That used x2c-TZVPPall on C and H, and the energies' basis on other atoms.", "energies": "Single points on those structures, each with a search for lower electronic states, in x2c-TZVPPall (quadruple zeta from K on) with added diffuse functions, and with no counterpoise correction. Open shells are unrestricted, and so is a singlet where that lowers it. Each species has the spin that is lowest in ωB97M-V, which is the main method. ωB97M(2) is a double hybrid.", "CCSD(T)": "On restricted Hartree–Fock orbitals, in x2c-TZVPPall, plus MP2's change on going to x2c-QZVPPall with added diffuse functions. Hf to Hg instead have cc-pwCVTZ-PP and cc-pwCVQZ-PP, with core potentials. The valence is correlated, with any shells just under it, and the rest is frozen. It isn't extrapolated to a complete basis.", "thermal_terms": "An ideal gas at 1 bar, of rigid rotors with PBE0-D3(BJ)'s unscaled harmonic vibrations. The entropy of modes under about 100 cm⁻¹ is damped by Grimme's formula. Only one conformer counts, so entropies and free energies of floppy molecules are rough. All the methods share these terms, and the spin–orbit shift.", "charges_and_bond_orders": "Intrinsic charges and spin populations come from the DFT code's own form of intrinsic atomic orbitals, and bond orders are Wiberg–Mayer indices in similar orbitals.", "spin_orbit_coupling": "Only degenerate radicals' first-order lowering is counted, from their PBE0 orbitals, or for a free atom from the DFT code's built-in PBE atom."}, "check_against_measurements": "On 25 measured binding enthalpies of neutral ligands (mostly CO on transition metals, and amines and ethers on group 13), ωB97M-V is off by a mean of 13 kJ/mol (12%), and misses the marks that were set beforehand. Its changes between like molecules are 52% off, and 23 of the 27 clear ones have the right sign. The other methods' mean errors are PBE0-D3(BJ) 14% (a miss), r²SCAN-D4 17% (a miss), ωB97M(2) 27% (a miss), CCSD(T) 9.9% on 18. CCSD(T)'s leaves out 2 cases with a free Cu atom or opposed spins, withheld by a rule made after this check showed that such values can be far off.", "check_of_the_search": "Of 139 random reactions that were searched again, with 2.5 times the effort and other random starts, 0 of 263 species and 2 of 32 saddles came out over 4 kJ/mol lower. The largest fall in a barrier was 41 kJ/mol (13%). The reaction enthalpies moved by a mean of 0.1 kJ/mol (0.04%). That leaves out 1 whose repeat hadn't ended.", "products_less_reactants": {"enthalpy_at_298_K_kJ_per_mol": {"ωB97M-V": 138.8, "PBE0-D3(BJ)": 140.7, "r²SCAN-D4": 131.6, "ωB97M(2)": 141.2, "CCSD(T)": 140.9}, "agreement": "The 5 values agree on its sign. They span 10 kJ/mol, or 7% of ωB97M-V's.", "its_parts_kJ_per_mol": {"ωB97M-V electronic energy": 150.9, "spin–orbit shift": 0.0, "PBE0-D3(BJ) zero-point energy": -14.6, "heating to 298 K": 2.5}, "PBE0-D3(BJ)_entropy_at_298_K_J_per_mol_K": 166, "ωB97M-V_Gibbs_energy_at_1_bar_kJ_per_mol": {"298 K": 89, "500 K": 55, "700 K": 22}, "D3(BJ)_dispersion's_part_of_PBE0's_value_kJ_per_mol": 16.1}, "the_broken_bond_in_PBE0-D3(BJ)": {"ligand": "NH2Me", "distances_Å": {"B–N": 1.602}, "bond_order": 0.75, "relaxed_force_constant_N_per_m": 237, "ligand's_intrinsic_charge_e": 0.5, "ligand's_Bader_charge_e": 0.07, "electronic_energy_to_part_the_unrelaxed_fragments_kJ_per_mol": 253, "their_relaxation_afterwards_kJ_per_mol": {"the rest": -97, "the ligand": -4}}, "ceilings_on_the_rate": {"method": "A rough ceiling, as no path was searched: the equilibrium constant, times the rate at which the two products would rejoin if every collision of hard spheres 5 Å across did so, and at most kT/h. A barrier to rejoining, a change of spin or the need to line up makes the real rate lower, perhaps by powers of ten. It's the forward rate alone, in the high-pressure limit, so a small molecule at a reactor's pressure can be far slower, and a surface far faster. The rates aren't checked against measurements, and an error of 10 kJ/mol changes one 8-fold at 300 °C. The methods share their entropies, whose error can be tenfold too, and isn't in the spread.", "200 °C": {"log10_of_the_rate_per_s": {"ωB97M-V": 3.3, "PBE0-D3(BJ)": 3.0, "r²SCAN-D4": 4.0, "ωB97M(2)": 3.0, "CCSD(T)": 3.0}, "spread_across_methods_in_powers_of_ten": 1.1, "in_ωB97M-V": {"set_by": "the products' parting", "ΔH_kJ_per_mol": 138, "log10_of_the_prefactor_of_exp(−ΔH/RT)_per_s": 18.4}}, "300 °C": {"log10_of_the_rate_per_s": {"ωB97M-V": 5.9, "PBE0-D3(BJ)": 5.7, "r²SCAN-D4": 6.6, "ωB97M(2)": 5.7, "CCSD(T)": 5.7}, "spread_across_methods_in_powers_of_ten": 0.9, "in_ωB97M-V": {"set_by": "the products' parting", "ΔH_kJ_per_mol": 137, "log10_of_the_prefactor_of_exp(−ΔH/RT)_per_s": 18.3}}, "400 °C": {"log10_of_the_rate_per_s": {"ωB97M-V": 7.7, "PBE0-D3(BJ)": 7.6, "r²SCAN-D4": 8.3, "ωB97M(2)": 7.6, "CCSD(T)": 7.6}, "spread_across_methods_in_powers_of_ten": 0.7, "in_ωB97M-V": {"set_by": "the products' parting", "ΔH_kJ_per_mol": 135, "log10_of_the_prefactor_of_exp(−ΔH/RT)_per_s": 18.3}}}, "species": [{"species": "BBr3(NH2Me)", "name": "tribromo(methylamine)boron", "formula": "CH5BBr3N", "spin": "singlet", "starts_relaxed": {"by the learned potential": 32, "by DFT, until clearly higher": 1}, "in_PBE0-D3(BJ)": {"bonds_to_the_centre": [{"ligand": "Br", "count": 2, "distances_Å": {"B–Br": 1.991}, "bond_order": 0.99, "relaxed_force_constant_N_per_m": 194, "ligand's_intrinsic_charge_e": -0.16}, {"ligand": "Br", "count": 1, "distances_Å": {"B–Br": 2.002}, "bond_order": 0.97, "relaxed_force_constant_N_per_m": 187, "ligand's_intrinsic_charge_e": -0.17}, {"ligand": "NH2Me", "count": 1, "distances_Å": {"B–N": 1.602}, "bond_order": 0.75, "relaxed_force_constant_N_per_m": 237, "ligand's_intrinsic_charge_e": 0.5}], "angles_degrees": {"Br–B–Br": [112, 114], "Br–B–N": [104, 107]}, "centre's_charge_e": {"intrinsic": 0.0, "Bader": 1.67}, "dipole_moment_D": 6.12, "highest_filled_level_eV": -7.38, "orbital_gap_eV": 6.52, "zero_point_energy_kJ_per_mol": 199.0, "entropy_at_298_K_J_per_mol_K": 399, "strongest_harmonic_infrared_bands_[cm⁻¹,km/mol]": [[604, 82], [690, 154], [841, 125], [1128, 66], [1337, 84]], "atoms_Å": "B 0.000 0.000 0.000; Br 1.458 0.763 -1.120; Br -1.802 0.240 -0.839; Br 0.328 -1.883 0.561; C 1.111 0.935 2.203; N -0.085 0.881 1.335; H 0.905 1.551 3.076; H 1.931 1.353 1.626; H 1.360 -0.080 2.503; H -0.344 1.818 1.034; H -0.881 0.518 1.856"}}, {"species": "BBr3", "name": "boron tribromide", "formula": "BBr3", "spin": "singlet", "starts_relaxed": {"by the learned potential": 16, "by DFT, until clearly higher": 3}, "in_PBE0-D3(BJ)": {"bonds_to_the_centre": [{"ligand": "Br", "count": 3, "distances_Å": {"B–Br": 1.894}, "bond_order": 1.24, "relaxed_force_constant_N_per_m": 291, "ligand's_intrinsic_charge_e": 0.02}], "angles_degrees": {"Br–B–Br": [120]}, "centre's_charge_e": {"intrinsic": -0.05, "Bader": 1.67}, "dipole_moment_D": 0.0, "highest_filled_level_eV": -8.27, "orbital_gap_eV": 6.2, "zero_point_energy_kJ_per_mol": 15.8, "entropy_at_298_K_J_per_mol_K": 324, "strongest_harmonic_infrared_bands_[cm⁻¹,km/mol]": [[834, 570]], "atoms_Å": "B 0.000 0.000 0.000; Br 0.045 -1.893 -0.015; Br -1.156 0.911 1.192; Br 1.111 0.983 -1.178"}}, {"species": "MeNH2", "name": "methylamine", "formula": "CH5N", "smiles": "CN", "spin": "singlet"}], "run_times": ["search over shapes, conformers and spins, with the learned potential OrbMol-v2, 3 runs (4 to 11 atoms): 12 to 45 s each on 4 vCPUs (AMD EPYC, Intel Xeon).", "PBE0-D3(BJ) relaxations and vibrations, in the DFT code (11 atoms): 164 s on 8 vCPUs (AMD EPYC).", "single points in four functionals, with PBE0's charges and bond orders, in the DFT code (11 atoms): 105 s on 8 vCPUs (AMD EPYC).", "PBE0-D3(BJ) relaxations and vibrations, in the DFT code, 2 runs (4 to 7 atoms): 18 to 361 s each on 4 vCPUs (AMD EPYC).", "single points in four functionals, with PBE0's charges and bond orders, in the DFT code, 2 runs (4 to 7 atoms): 11 to 73 s each on 4 vCPUs (AMD EPYC).", "CCSD(T) in a triple-zeta basis, and MP2 in a quadruple-zeta one, in the DFT code (11 atoms): 193 s on 16 vCPUs (AMD EPYC).", "CCSD(T) in a triple-zeta basis, and MP2 in a quadruple-zeta one, in the DFT code (4 atoms): 27 s on 8 vCPUs (AMD EPYC).", "CCSD(T) in a triple-zeta basis, and MP2 in a quadruple-zeta one, in the DFT code (7 atoms): 5 s on 4 vCPUs (AMD EPYC).", "PBE0-D3(BJ) single points of the two unrelaxed fragments, in the DFT code (4 atoms): 13 s on 4 vCPUs (AMD EPYC)."]}